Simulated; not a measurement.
{"formula": "Zr2InAl2", "space_group": "P4/mbm", "property": "Bader charges", "method": {"name": "r²SCAN, with Bader's analysis of the density", "program": "our DFT code", "known_error": "In our tests on over 100 crystals, our DFT code's and VASP's mean charges of an element differed by 0.01 e in the median, and by about 0.3 e at most, in perchlorates, where our DFT code's match a calculation with all the electrons."}, "notes": ["A Bader charge is not an oxidation state: in a salt it's usually smaller, and in an alloy it also counts how the atoms share the space.", "Our own script averages the atoms' charges, and gives any maximum of the density on a bond between two like atoms of a non-metal or metalloid to those atoms.", "Electrons between the atoms, as in an electride, count as an atom's unless the density has a maximum there."], "caution": "Some of these results are doubtful; see the notes after them.", "structure": {"cell": {"a": 7.025, "c": 4.039}, "sites": [["Zr", "4g", 0.1744, 0.6744, 0], ["In", "2b", 0, 0, 0.5], ["Al", "4h", 0.3751, 0.8751, 0.5]], "relaxed_in": "r²SCAN", "starting_structure": "a calculated one from the Alexandria database"}, "values": {"mean_charges_e": {"Zr": 1.12, "In": -0.91, "Al": null}, "mean_basin_volumes_Å3": {"Zr": 17.5, "In": 26.4, "Al": 17.9}, "electrons_outside_the_atoms_per_formula_unit": null}, "ground_state": {"method": "r²SCAN", "program": "our DFT code", "energy_above_hull_meV_per_atom": 99, "magnetic_order": "none"}, "notes_on_the_results": {"notes": ["The density has maxima away from the nuclei, whose 0.56 electrons per formula unit belong to no atom.", "Some are so faint that a small change of the density could remove them. Al has −0.38 e with them and about −0.66 without, so its charge is not settled.", "The basins leave out 2% of the cell, where the density is under 0.001 electrons per bohr³ or belongs to no atom."]}, "run_times": {"this_property": ["Our DFT code, r²SCAN single point with Bader charges (10 atoms, 432 k-points): 59 s on 4 vCPUs (Intel Xeon)."]}}